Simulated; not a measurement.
{"formula": "CrP3O9", "space_group": "Cc", "property": "barrier to an ion's migration", "of": {"ion": "Cr", "charge": 3, "mechanism": "vacancy", "path": "the easiest"}, "method": {"name": "a search for hops in the learned potential PET-OMat, which gave no path to be calculated in r²SCAN+U (U = 1 eV on Cr)", "program": "UPET 0.3.1 and ASE 3.30", "known_error": "Ions with a charge of over 2, whose supercells err more, weren't tested against measurements, but plain r²SCAN missed 15 measured barriers of other vacancies by 0.12 eV on average; none of those tests was on a magnet."}, "notes": ["Within one search, any second potential only recalculates the energies, with no atom moved, and its figures aren't given here.", "The remaining notes are on the crystal's structure and ground state.", "In our tests on oxides, the gap in r²SCAN with a U missed measured ones by 0.5 eV on average, and was about as often too wide as too narrow.", "r²SCAN+U can choose the wrong magnetic order, or give one to a crystal that really has none."], "caution": "The crystal's structure or ground state is in some doubt; see the notes after the results.", "values": {"barrier_eV": null}, "structure": {"cell": {"a": 13.064, "b": 6.427, "c": 9.369, "beta": 126.55}, "sites": [["Cr", "4a", 0, 0.239, 0], ["P", "4a", 0.1358, 0.102, 0.8216], ["P", "4a", 0.2429, 0.4499, 0.7365], ["P", "4a", 0.362, 0.0861, 0.6758], ["O", "4a", 0.0269, 0.1155, 0.8329], ["O", "4a", 0.1181, 0.0358, 0.181], ["O", "4a", 0.1518, 0.4074, 0.0893], ["O", "4a", 0.1664, 0.3284, 0.7918], ["O", "4a", 0.265, 0.05, 0.007], ["O", "4a", 0.2779, 0.2827, 0.647], ["O", "4a", 0.3577, 0.4608, 0.4023], ["O", "4a", 0.3962, 0.029, 0.3368], ["O", "4a", 0.4682, 0.1509, 0.6683]], "relaxed_in": "r²SCAN+U (U = 1 eV on Cr)", "starting_structure": "a calculated one from the Materials Project"}, "ground_state": {"method": "r²SCAN+U", "program": "dft", "energy_above_hull_meV_per_atom": 9, "magnetic_order": "ferromagnetic", "kind_of_order_is_decided_in_this_method": false}, "notes_on_the_results": {"notes": ["No barrier is given, since in the learned potential PET-OMat the atoms round the vacancy rearrange too far for it to be followed from site to site, which can be a sign that the crystal itself is unstable. That rests on structures that the potential relaxed and DFT didn't.", "The remaining notes are on the crystal's structure and ground state.", "The crystal lies 9 meV per atom above another structure of this formula, a measured one (COD 2106239) in space group P2_1/c.", "The magnetic order is undecided, since the lowest states are too close to rank with confidence.", "The gap depends on the order: in r²SCAN+U and on the same k-points, another state, with opposed spins and no net moment, has a gap that is 0.20 eV wider."]}, "run_times": {"this_property": ["The learned potential PET-OMat, relaxations and nudged elastic bands for a vacancy's hops, unfinished (77 atoms): 3.5 h on 16 vCPUs (AMD EPYC)."]}}